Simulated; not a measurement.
{"formula": "Eu", "space_group": "Cmme", "property": "sound speeds, the Debye temperature, and rough estimates of the thermal conductivity", "method": {"name": "Christoffel's equation for sound, starting from the crystal as relaxed in r²SCAN", "program": "dft", "run_in": "r²SCAN", "by_quantity": ["Debye temperature, longitudinal speed of sound, transverse speed of sound: r²SCAN, from the elastic constants"], "in_general": "The elastic constants, from strained cells in the ground state's own method, give the speeds and the Debye temperature. Cahill's model gives the conductivity of a glass, and Slack's formula a rough one for the crystal, with no scattering calculated and the anharmonicity guessed from Poisson's ratio. In our test on 51 measured crystals, with r²SCAN's elastic constants, Slack's was typically off by a factor of 2.6, either way. The ground state's own program gives the stresses. Our own scripts fit the elastic constants to them, and apply the published formulas."}, "values": {"longitudinal_sound_speed_of_a_polycrystal_in_km/s": 2.2, "shear_sound_speed_of_a_polycrystal_in_km/s": 1.29, "Debye_mean_of_the_sound_speeds_in_km/s": 1.39, "highest_sound_speed_in_any_direction_in_km/s": 2.56, "lowest_sound_speed_in_any_direction_in_km/s": 0.82, "acoustic_impedance_of_a_polycrystal_in_MRayl": 12.8, "Debye_temperature_from_the_elastic_constants_in_K": 118, "least_lattice_thermal_conductivity_at_300_K_by_Cahill's_model_in_W/(m_K)": 0.21, "lattice_thermal_conductivity_at_300_K_by_Slack's_formula_in_W/(m_K)": null}, "structure": {"cell": {"a": 4.587, "b": 6.153, "c": 6.132}, "sites": [["Eu", "4g", 0, 0.25, 0.2347]], "relaxed_in": "r²SCAN", "starting_structure": "a measured one from the Crystallography Open Database"}, "notes_on_the_results": {"notes": ["Sound, from the elastic constants by the DFT code's r²SCAN: in a polycrystal 2.20 km/s lengthwise and 1.29 in shear, from a bulk modulus of 15.2 GPa, a shear modulus of 9.8 GPa and a density of 5.83 g/cm³. Its acoustic impedance is 12.8 MRayl.", "The three waves' speeds in km/s are 1.78, 1.75 and 1.70 along a; 2.33, 1.70 and 1.02 along b; 2.37, 1.75 and 1.02 along c. Over all directions they range from 0.82 to 2.56.", "Debye temperature: 118 K, from a mean speed of 1.39 km/s, which is over the single crystal's directions and weights the slowest waves most.", "Cahill's model gives 0.21 W/(m K) at 300 K for the conductivity that its lattice would have as a glass, which is roughly the least that it could have.", "In r²SCAN it is a metal, whose electrons carry and scatter heat, so Slack's estimate is left out."]}, "run_times": {"this_calculation": ["r²SCAN relaxation in a fixed cell for the elastic constants, 7 runs (4 atoms, 2,166 k-points, spin-polarised): from 42 s (1 step) to 3.9 min (5 steps) on 16 vCPUs, summing to 18 min."]}}